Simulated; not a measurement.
{"formula": "Li2NiSn(PO4)2", "space_group": "P2_1/m", "property": "magnetic ground state among collinear orders", "method": {"name": "r²SCAN+U (U = 2.4 eV on Ni)", "program": "dft", "known_error": "On oxides and halides with a U in our tests, it told rightly whether a magnet has a net moment or is an antiferromagnet in 158 of 184, missed measured ordered moments by 0.3 μB on average, and gave an order to 10 of 11 that really have none. Its competing phases and elements may have used any of our builds. Put on one zero, their energies agreed within 0.13 meV per atom in nine of ten, but about one magnetic run in fifty ended in another state."}, "notes": ["The moments are spins alone, and a site's is that within a sphere whose radius is about 0.4 of its atom's shortest bond.", "A label such as O5 counts that element's sites, in the structure's order.", "The values with spin–orbit coupling rest on a further run, with no atom moved and the spins started along c. All the others leave it out.", "In our tests on oxides of divalent Mn or Ni, the gap in r²SCAN with a U was mostly too narrow, by up to 1.8 eV."], "caution": "Some of these results are doubtful; see the notes after them.", "structure": {"cell": {"a": 4.757, "b": 6.139, "c": 11.427, "beta": 91.71}, "sites": [["Li", "2a", 0, 0, 0], ["Li", "2d", 0.5, 0, 0.5], ["Ni", "2e", 0.0784, 0.25, 0.6988], ["Sn", "2e", 0.4679, 0.25, 0.229], ["P", "2e", 0.6741, 0.25, 0.8596], ["P", "2e", 0.908, 0.25, 0.4248], ["O", "2e", 0.2267, 0.25, 0.4081], ["O", "2e", 0.3567, 0.25, 0.8414], ["O", "2e", 0.769, 0.25, -0.0113], ["O", "2e", 0.8174, 0.25, 0.5528], ["O", "4f", 0.1817, 0.5512, 0.2005], ["O", "4f", 0.2413, 0.548, 0.6333]], "relaxed_in": "r²SCAN+U (U = 2.4 eV on Ni)", "starting_structure": "a calculated one from the Alexandria database"}, "values": {"magnetic_order": "antiferromagnetic", "kind_of_order_is_decided_in_this_method": true, "net_moment_μB_per_formula_unit": 0.0, "site_moments_μB": {"Ni": [1.73, -1.73], "O5": [0.03, -0.03]}, "with_spin_orbit": {"sizes_of_spin_moments_μB": {"Ni": 1.73}}, "without_it_on_the_same_k_points": {"sizes_of_spin_moments_μB": {"Ni": 1.73}}, "list_of_orders": [{"order": "spins opposed in none of the Ni–Ni pairs at 4.76 Å, half at 5.51 Å and half at 7.59 Å", "energy_meV_per_magnetic_atom": -2.7}, {"order": "spins opposed in all of the Ni–Ni pairs at 4.76 Å, half at 5.51 Å and half at 7.59 Å", "energy_meV_per_magnetic_atom": -2.6}, {"order": "the ground state's order (spins opposed in none of the Ni–Ni pairs at 4.76 Å, all at 5.51 Å and all at 7.59 Å)", "energy_meV_per_magnetic_atom": -2.5}, {"order": "spins opposed in none of the Ni–Ni pairs at 4.76 Å, all at 5.51 Å and none at 7.59 Å", "energy_meV_per_magnetic_atom": -2.5}, {"order": "parallel spins", "energy_meV_per_magnetic_atom": 0}]}, "ground_state": {"method": "r²SCAN+U", "program": "dft", "energy_above_hull_meV_per_atom": 86}, "notes_on_the_results": {"notes": ["By their coarse meshes of k-points, the list's energies can be several meV off.", "Spins are parallel out to 4.76 Å, and opposed in all of the Ni–Ni pairs at 5.51 Å and in none at 6.14 Å. The spins form alternating (001) layers, 4.5 to 6.9 Å apart.", "This is the lowest state found from 11 collinear starts. The list's distances and energies, per Ni, are from rougher runs with fewer k-points, on the structure relaxed from parallel spins. With the full k-points, and relaxed only where that promised a gain, this state lies 2.5 meV per Ni below parallel spins. Relaxing this order promised next to no gain, so its structure is the one to which the parallel start relaxed. The order that is lowest in the list has no final run to set against this one, so the pattern of the opposed spins is in doubt. The list leaves out further states, from −2.3 up."]}}